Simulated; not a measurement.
{"formula": "Zn2Sn3O8", "space_group": "C2/m", "property": "refractive index and optical absorption", "method": {"name": "r²SCAN by independent particles, moved to HSE06's gap, without excitons, local fields, phonons or spin–orbit coupling", "program": "dft", "known_error": "In our tests on 54 crystals with direct gaps over 1.2 eV, it missed the refractive index measured below the gap by 3% on average, while Abbe numbers were about a quarter too high, and absorption near the edge was often only half the measured."}, "notes": ["The onsets share the error of HSE06's gap. In our tests on 31 oxides and halides of Zn, Cd, Ga, In, Ge, Sn or Sb, HSE06's gap was nearly always narrower than the measured one, by 0.55 eV on average.", "The remaining notes are on the crystal's structure and ground state.", "The gap of an oxide of Zn, Cd, In or tetravalent Sn in r²SCAN is often half the real one."], "values": {"refractive_index_at_long_wavelengths": 1.92, "electronic_permittivity": 3.69, "refractive_index_at_589_nm": 1.96, "refractive_index_at_589_nm_by_polarisation": {"nearly perpendicular to the bc plane": 1.92, "at 4° from c": 1.99, "along b": 1.99}, "birefringence_at_long_wavelengths": 0.076, "birefringence_at_589_nm": 0.071, "abbe_number": 26, "onset_of_direct_absorption_at_1_per_μm_eV": 3.31, "onset_above_band_gap_eV": 0.18, "onset_of_direct_absorption_at_10_per_μm_eV": 4.47, "direct_absorption_at_589_nm_per_μm": 0, "efficiency_of_an_ideal_solar_cell_0.5_μm_thick_by_direct_absorption_percent": 2.0}, "structure": {"cell": {"a": 10.149, "b": 6.315, "c": 5.4, "beta": 111.95}, "sites": [["Zn", "4i", 0.3298, 0, 0.8698], ["Sn", "2a", 0, 0, 0], ["Sn", "4h", 0, 0.262, 0.5], ["O", "4i", 0.115, 0, 0.7416], ["O", "4i", 0.3823, 0, 0.2626], ["O", "8j", 0.1106, 0.2366, 0.2538]], "relaxed_in": "r²SCAN", "starting_structure": "a calculated one from the Alexandria database"}, "ground_state": {"method": "r²SCAN", "program": "dft", "energy_above_hull_meV_per_atom": 84, "magnetic_order": "none"}, "notes_on_the_results": {"notes": ["Every transition is moved up by 1.11 eV, which makes the least direct gap 3.25 eV, as in HSE06. The band gap in HSE06 is 3.13 eV, and without phonons nothing is absorbed between the two.", "The transition across r²SCAN's least direct gap, at Γ, is allowed: its Kane energy 2|p|²/m is 1.79 eV, as a mean over polarisations.", "Some polarisation reaches 1 per μm at 3.25 eV, and at 3.83 eV all of them do, a spread of 0.58 eV. The first polarisation lies perpendicular to the bc plane and the last along c, 89° apart.", "Up to 10 eV, the mean ε₂, smoothed, has a peak of 3.5 at 8.8 eV.", "Sunlight (AM1.5G) offers 1.3 mA/cm² above the band gap of 3.13 eV, of which a film 500 nm thick on a mirror, with no reflection at its front, absorbs 0.8 by direct transitions. With only the radiative loss of a perfect absorber with that gap, a film's efficiency would be 2.0%."]}, "run_times": {"this_property": ["HSE06 single point with band energies (13 atoms, 60 k-points, bands at 3 k-points): 19 s on 16 vCPUs (AMD EPYC).", "r²SCAN single point with independent-particle optics, 2 runs (13 atoms, 120 k-points): 14 s (1 k-point for the optics, 19 empty bands) and 3.0 min (37 empty bands) on 4 vCPUs (AMD EPYC).", "Together these used 18 vCPU-minutes."]}}